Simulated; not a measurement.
{"formula": "Ba2ZnHfS5", "space_group": "Cmc2_1", "property": "piezoelectric response", "method": {"name": "r²SCAN+rVV10, from the Berry phases and stresses of strained cells, the Born charges and the vibrations at Γ, at 0 K, with the response to a field in r²SCAN", "program": "dft", "known_error": "In our tests of r²SCAN on three crystals like wurtzite, d₃₃ was 2 to 20% from the measured one, and a soft crystal's coefficients, or those whose electrons' and atoms' parts largely cancel, can be much further off."}, "notes": ["The coefficients are the independent ones of one domain, in Voigt's notation, with x along a and y in the plane of a and b. e is for a held strain, and d for a free crystal. Both change sign in the inverted crystal.", "The values leave out spin–orbit coupling.", "The remaining notes are on the crystal's structure and ground state.", "The gap in r²SCAN+rVV10 is typically 20 to 30% too narrow, by our tests."], "structure": {"cell": {"a": 3.94, "b": 17.849, "c": 12.592}, "sites": [["Ba", "4a", 0, 0.1128, 0], ["Ba", "4a", 0, 0.1273, 0.3781], ["Zn", "4a", 0, 0.443, 0.2429], ["Hf", "4a", 0, 0.2086, 0.6736], ["S", "4a", 0, 0.0627, 0.6437], ["S", "4a", 0, 0.2881, 0.0408], ["S", "4a", 0, 0.3063, 0.3105], ["S", "4a", 0, 0.3457, 0.6857], ["S", "4a", 0, 0.499, 0.4028]], "relaxed_in": "r²SCAN+rVV10", "starting_structure": "a calculated one from the Alexandria database"}, "values": {"largest_longitudinal_e_C_per_m2": 0.12, "largest_longitudinal_d_pC_per_N": 1.8, "largest_shear_d_pC_per_N": 4.2, "size_of_hydrostatic_d_pC_per_N": 1.3, "largest_longitudinal_g_mV_m_per_N": 14.7, "largest_thickness_coupling_k2_percent": 0.2, "largest_shear_thickness_coupling_k2_percent": 0.3, "largest_clamped_film_e31f_C_per_m2": 0.19, "largest_harvesting_figure_GPa": 0.3, "e_C_per_m2": {"e15": -0.07, "e24": -0.09, "e31": -0.13, "e32": 0.11, "e33": 0.12}, "d_pC_per_N": {"d15": -1.9, "d24": -4.1, "d31": -2.1, "d32": 1.6, "d33": 1.8}, "elastic_constants_GPa": {"C11": 117, "C12": 30.1, "C13": 36.6, "C22": 67.1, "C23": 39.9, "C33": 78.0, "C44": 21.5, "C55": 38.2, "C66": 35.2}}, "ground_state": {"method": "r²SCAN+rVV10", "program": "dft", "energy_above_hull_meV_per_atom": 33, "magnetic_order": "none"}, "notes_on_the_results": {"notes": ["The longitudinal e is largest in size along c, at +0.12 C/m². Of that, −0.07 comes from the electrons with the atoms held, and +0.19 from the atoms' shifts, to which the vibration at 334 cm⁻¹ (83% S and 15% Zn, by kinetic energy) gives +0.10.", "A plate's most nearly longitudinal thickness vibration has a coupling k² of up to 0.2%, with the plate's normal along c. Along it, the static permittivity with the cell held is 13.4, and the stiffness against stretching is 78 GPa. A shear thickness vibration's k² is up to 0.3%, with the normal along b. Its motion is along (x, y, z) = (0.00, 0.00, 1.00), with an e of 0.09 C/m² in size and a stiffness at zero field of 21.5 GPa. The static permittivity along that normal is 13.2.", "In a film that its substrate holds in the plane, the transverse coefficient e₃₁,f, which is the charge on its faces for a stretch in the plane, is up to 0.19 C/m² in size, with the film's normal along c. With that normal, e₃₁,f is −0.19 C/m² for a stretch along (x, y, z) = (1.00, 0.00, 0.00), against +0.05 for one across that. Of the −0.19, +0.20 comes from the electrons with the atoms held, and −0.39 from the atoms' shifts. The harvesting figure e₃₁,f²/ε is up to 0.30 GPa, with the normal along c, where the film's relative permittivity is 13.4.", "In size, the largest longitudinal d is 1.8 pC/N, along c. The largest voltage coefficient g of a plate with electrodes on its faces, which is d over the free crystal's permittivity, both along its normal, is 14.7 mV m/N, along c. The largest shear coefficient of any cut is 4.2 pC/N in size, with the field along (x, y, z) = (0.00, 0.62, 0.79), and the shear in the plane normal to the field. The hydrostatic coefficient, which is the polarisation that an equal pressure on all sides gives, is 1.3 pC/N in size. For a field along the polar axis, in whichever sense gives the larger result, the least of the three principal strain coefficients is −1.8 pC/N."]}, "run_times": {"this_property": ["r²SCAN+rVV10 finite-difference Γ-point phonons with their ground state (18 atoms, 81 k-points): 11 min on 16 vCPUs (Intel Xeon).", "r²SCAN DFPT permittivity and Born charges with their ground state (18 atoms, 81 k-points, further k-points of its own for the field's response): 66 s on 16 vCPUs (AMD EPYC).", "r²SCAN+rVV10 single point with Berry-phase polarisation, 7 runs (18 atoms, 243 k-points): 13 to 60 s each on 16 vCPUs, summing to 4.4 min.", "Together these used 4.3 vCPU-hours."]}}